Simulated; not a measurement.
{"formula": "Fe7B3", "space_group": "P6_3mc", "property": "magnetic ground state among collinear orders", "method": {"name": "r²SCAN", "program": "dft", "known_error": "On metals of V to Ni other than oxides and halides in our tests, it told rightly whether a magnet has a net moment or is an antiferromagnet in 82 of 96, made strong magnets' net moments 14% too large on average, and gave moments to 13 of 22 that have no magnetic order. Its competing phases and elements may have used any of our builds. Put on one zero, their energies agreed within 0.13 meV per atom in nine of ten, but about one magnetic run in fifty ended in another state."}, "notes": ["The moments are spins alone, and a site's is that within a sphere whose radius is about 0.4 of its atom's shortest bond.", "A label such as Fe1 counts that element's sites, in the structure's order.", "Moments that are too large can reverse the polarisation's sign, as they do in iron.", "r²SCAN puts the magnetic metals Cr, Fe and Co too low in energy beside many of their compounds, so one that has been made can seem unstable, most of all where that element is among its competing phases.", "In our tests r²SCAN made most magnetic metals' net moments too large, a few by over half. A weak moment can be several times too large, and even a large one may not be real."], "caution": "Some of these results are doubtful; see the notes after them.", "values": {"magnetic_order": "ferromagnetic", "kind_of_order_is_decided_in_this_method": true, "net_moment_μB_per_formula_unit": 16.14, "magnetisation_T": 1.97, "site_moments_μB": {"Fe1": 2.3, "Fe2": 2.33, "Fe3": 2.52, "B": -0.2}, "spin_polarisation_at_fermi_level_percent": -13, "list_of_orders": [{"order": "parallel spins", "energy_meV_per_magnetic_atom": 0}, {"order": "spins opposed in none of the Fe3–Fe3 pairs at 2.38 Å, none of the Fe2–Fe3 pairs at 2.49 Å, all of the Fe1–Fe3 pairs at 2.60 Å and all at 2.68 Å", "energy_meV_per_magnetic_atom": 149}, {"order": "spins opposed in none of the Fe3–Fe3 pairs at 2.38 Å, all of the Fe2–Fe3 pairs at 2.49 Å, none of the Fe1–Fe3 pairs at 2.60 Å and none at 2.68 Å", "energy_meV_per_magnetic_atom": 179}, {"order": "spins opposed in all of the Fe3–Fe3 pairs at 2.38 Å, none of the Fe2–Fe3 pairs at 2.49 Å, half of the Fe1–Fe3 pairs at 2.60 Å and none at 2.68 Å", "energy_meV_per_magnetic_atom": 201}]}, "structure": {"cell": {"a": 7.194, "c": 4.269}, "sites": [["Fe", "2b", "1/3", "2/3", 0], ["Fe", "6c", 0.1269, 0.8731, 0.232], ["Fe", "6c", 0.4574, 0.5426, 0.4878], ["B", "6c", 0.1873, 0.8127, 0.7801]], "relaxed_in": "r²SCAN", "starting_structure": "a guess, made by putting other elements into another crystal's structure, and relaxing or resizing it with learned potentials"}, "ground_state": {"method": "r²SCAN", "program": "dft", "energy_above_hull_meV_per_atom": 67}, "notes_on_the_results": {"notes": ["By their coarse meshes of k-points, the list's energies can be several meV off.", "The polarisation is averaged over about 0.1 eV, and is negative since it favours the minority spin.", "This is the lowest state found from 17 collinear starts. The list's distances and energies, per Fe, are from rougher runs with fewer k-points, on the structure relaxed from parallel spins. With the two compared states relaxed and with the full k-points, the best other state lies 138 meV per Fe higher. The list leaves out further states, from +220 up."]}}